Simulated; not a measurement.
{"material": "Pb", "space_group": "P6_3/mmc (194)", "method": "Plane-wave PAW DFT in our DFT code, on a perfect, fully ordered crystal, which may really be disordered, or stable only at another pressure or temperature. The main method, r²SCAN, relaxed it at 0 K within its space group, and searched its primitive cell for a lower electronic or magnetic state. Its Fermi surface is in r²SCAN, PBEsol, LAK (the meta-GGA of Lebeda, Aschebrock and Kümmel), HSE06 and r²SCAN with spin–orbit coupling, all from that structure and any moments, with no further search. Spin–orbit coupling is left out unless it's named. The interpolated bands were cut into sheets at a row of energies, for a thermal mean at 295 K, and Chambers's formula was summed over the electrons' semiclassical orbits on them, without magnetic breakdown. Except in any section on phonons, the scattering isn't calculated. Every state is assumed to have either the same mean free path λ or the same relaxation time, whose size then cancels from the weak-field Hall coefficient. In r²SCAN with spin–orbit coupling the sheets are the program's coarser ones, since the run with the usual ones failed. The Hall tensors for assumed scattering in r²SCAN with spin–orbit coupling, at 295 K, and any bands' parts of them, come instead from further runs, in which our own code summed the weak-field limit of Chambers's formula over the sheets' triangles, with no orbits. Those sheets were cut at the usual accuracy.", "definitions": "The Hall tensor R is that of E = (R B) × J, and is negative for electrons. Its mean is a third of its trace. The Hall density is 1/|eR|, from that mean, and counts the carriers only for a single round pocket. ρλ is the resistivity times an equal path, and its mean is that of the mean conductivity. The Hall mobility is the size of the mean R over the mean resistivity, so in an anisotropic metal it mixes directions. It's left out where the anisotropy is extreme, or puts it above the mobility for every choice of axes. The ballistic conductance is per area of the named plane. x lies along a, y in the plane of a and b, and z at right angles to both.", "tests": "Our tests, as shares of a Hall tensor's largest component (or of 0.5e-10 m³/C, if that is more), for assumed scattering: in the main method, finer meshes and sheets moved about 4,000 metals' tensors at 0 K by a median 0.3%, about one in 100 by over 10%, and the worst by 56%. Our own sum over the triangles stands in for the orbits where the usual sheets failed, where ρλ differs over tenfold between directions, or where the tensors at 0 and 295 K lie very far apart. In PBEsol, VASP with BoltzTraP2 repeated 131 cells of up to 8 atoms within a median 2.5% for equal paths and 5% for equal times, though a tenth were over about 20% off, and the worst 73%. The finer settings moved the mean transverse magnetoresistance at 100 T nm by a median 0.3% of itself and up to 20%, where it's over 0.001%. HSE06's k-mesh is twice as coarse as the others', and neither it nor the phonons' meshes were tested.", "lab_check": "Our Hall coefficients missed their lab check, which was fixed beforehand for equal paths. In 16 nonmagnetic elements at room temperature, the main method's differed from the measured ones by a median 59%, and had the wrong sign in 5 of the 14 that aren't near zero. For equal times they differed by 41%, with one of those signs wrong and another value near zero, and with the phonons' own scattering by 24% (in 15), with none wrong. Most of the measurements were taken at second hand, and one doubtful one was left out.", "series": ["Elemental metals: Hall coefficients"], "doubts": ["Some of these results are doubtful; see the notes after them."], "with_the_phonons'_scattering": {"method": "The linearised Boltzmann equation was solved at 295 K, at each functional's own 0 K lattice and without spin–orbit coupling, with harmonic phonons and their couplings from density-functional perturbation theory. It leaves out thermal expansion, anharmonicity, defects and all other scattering. The mean free path is ρλ over the resistivity, averaged over three axes.", "doubts": ["Some of these results are doubtful; see the notes after them."], "by_method": {"r²SCAN": {"Hall_coefficient_1e-10_m3_C": {"field along a": 1.14, "field along c": 1.22, "mean": 1.16}, "resistivity_uohm_cm": {"along a": 27.6, "along c": 24.9, "mean": 26.6}, "mean_free_path_nm": 3.22, "Hall_mobility_cm2_V_s": 4.4, "cell_lengths_A": [3.505, 3.505, 5.827]}, "PBEsol": {"Hall_coefficient_1e-10_m3_C": {"field along a": 0.673, "field along c": 0.878, "mean": 0.742}, "resistivity_uohm_cm": {"along a": 15.3, "along c": 13.1, "mean": 14.5}, "mean_free_path_nm": 5.71, "Hall_mobility_cm2_V_s": 5.1, "cell_lengths_A": [3.467, 3.467, 5.739]}, "RPBE": {"Hall_coefficient_1e-10_m3_C": {"field along a": 0.992, "field along c": 0.873, "mean": 0.952}, "resistivity_uohm_cm": {"along a": 25.2, "along c": 22.2, "mean": 24.1}, "mean_free_path_nm": 3.77, "Hall_mobility_cm2_V_s": 4.0, "cell_lengths_A": [3.584, 3.584, 5.965]}}, "the_resistivity's_lab_check": "This method passed its lab check on elemental metals. At room temperature the main method differed from the measured phonon-limited resistivities of 7 nonmagnetic cubic metals by 8% on average (6 too low), and gave no value for one hexagonal one. In the one magnet, whose scattering by spins it leaves out, it was 55% too low. It differed from less certain values for Ru by 13% on average (all too low).", "notes_on_the_results": {"doubts": ["In r²SCAN, PBEsol and RPBE the program warned that its phonons hadn't converged with their meshes."]}}, "Hall_coefficient_at_295_K_for_assumed_scattering_1e-10_m3_C": {"r²SCAN": {"equal_mean_free_paths": {"field along a": -0.03, "field along c": 0.874, "mean": 0.272}, "equal_relaxation_times": {"field along a": -0.149, "field along c": 0.211, "mean": -0.029}}, "PBEsol": {"equal_mean_free_paths": {"field along a": 0.101, "field along c": 0.853, "mean": 0.352}, "equal_relaxation_times": {"field along a": -0.132, "field along c": 0.129, "mean": -0.045}}, "LAK": {"equal_mean_free_paths": {"field along a": 0.177, "field along c": 0.87, "mean": 0.408}, "equal_relaxation_times": {"field along a": -0.09, "field along c": 0.182, "mean": 0.0}}, "HSE06": {"equal_mean_free_paths": {"field along a": -0.063, "field along c": 0.857, "mean": 0.244}, "equal_relaxation_times": {"field along a": -0.179, "field along c": 0.143, "mean": -0.072}}, "r²SCAN with spin–orbit coupling": {"equal_mean_free_paths": {"field along a": 0.414, "field along c": 0.706, "mean": 0.511}, "equal_relaxation_times": {"field along a": 0.14, "field along c": -0.283, "mean": -0.001}}}, "its_mean_for_equal_paths": {"sign": "All 5 methods with a value have it positive, though they share that assumption.", "range_across_methods_1e-10_m3_C": 0.267, "as_percent_of_their_mean_size": 75.0, "equal_times_give_the_opposite_sign_in": ["HSE06"]}, "from_that_mean": {"r²SCAN": {"sign": "as of holes", "Hall_density_1e22_per_cm3": 23.0, "Hall_density_per_atom": 7.12, "Hall_mobility_for_each_nm_of_path_cm2_V_s": 0.317}, "PBEsol": {"sign": "as of holes", "Hall_density_1e22_per_cm3": 17.8, "Hall_density_per_atom": 5.5, "Hall_mobility_for_each_nm_of_path_cm2_V_s": 0.409}, "LAK": {"sign": "as of holes", "Hall_density_1e22_per_cm3": 15.3, "Hall_density_per_atom": 4.74, "Hall_mobility_for_each_nm_of_path_cm2_V_s": 0.471}, "r²SCAN with spin–orbit coupling": {"sign": "as of holes", "Hall_density_1e22_per_cm3": 12.2, "Hall_density_per_atom": 3.78, "Hall_mobility_for_each_nm_of_path_cm2_V_s": 0.553}}, "by_band_in_r²SCAN_for_equal_paths": {"about": "The bands near the Fermi level, upwards in energy, but for those with next to no part. Two that a screw axis sticks together on a face of the zone count as one.", "bands": [{"percent_of_the_conductivity": 38.3, "part_of_the_mean_Hall_coefficient_1e-10_m3_C": 0.715}, {"percent_of_the_conductivity": 61.7, "part_of_the_mean_Hall_coefficient_1e-10_m3_C": -0.443}]}, "magnetoresistance": {"about": "The rise of the resistivity in a field, in % and to no finer than 0.001, for equal paths. It depends only on the field times the path. A mean is over fields and currents along x, y and z. These values have no lab check.", "transverse_mean": {"r²SCAN": {"100 T nm": 1.5, "1000 T nm": 28.0}, "PBEsol": {"100 T nm": 1.4, "1000 T nm": 28.0}, "LAK": {"100 T nm": 1.4, "1000 T nm": 28.0}, "HSE06": {"100 T nm": 1.5, "1000 T nm": 28.0}, "r²SCAN with spin–orbit coupling": {"100 T nm": 1.3, "1000 T nm": 32.0}}, "longitudinal_mean": {"r²SCAN": {"100 T nm": 0.81, "1000 T nm": 13.0}, "PBEsol": {"100 T nm": 0.77, "1000 T nm": 13.0}, "LAK": {"100 T nm": 0.77, "1000 T nm": 13.0}, "HSE06": {"100 T nm": 0.81, "1000 T nm": 13.0}, "r²SCAN with spin–orbit coupling": {"100 T nm": 0.59, "1000 T nm": 11.0}}, "in_r²SCAN_at_100_T_nm": {"field along x": {"current along x": 0.91, "current along y": 1.6, "current along z": 1.8}, "field along y": {"current along x": 1.6, "current along y": 0.88, "current along z": 1.7}, "field along z": {"current along x": 1.1, "current along y": 1.1, "current along z": 0.64}}}, "Fermi_surface": {"r²SCAN": {"rho_lambda_1e-16_ohm_m2": {"along a": 9.02, "along c": 7.81, "mean": 8.58}, "mean_speed_1e5_m_s": 13.7, "ballistic_conductance_1e15_S_m2": {"(0001)": 0.902, "(10-10)": 0.83, "(11-20)": 0.803, "(10-11)": 0.883}}, "PBEsol": {"rho_lambda_1e-16_ohm_m2": {"along a": 8.98, "along c": 7.92, "mean": 8.6}, "mean_speed_1e5_m_s": 13.0, "ballistic_conductance_1e15_S_m2": {"(0001)": 0.892, "(10-10)": 0.833, "(11-20)": 0.806, "(10-11)": 0.882}}, "LAK": {"rho_lambda_1e-16_ohm_m2": {"along a": 9.1, "along c": 7.92, "mean": 8.67}, "mean_speed_1e5_m_s": 13.5, "ballistic_conductance_1e15_S_m2": {"(0001)": 0.889, "(10-10)": 0.823, "(11-20)": 0.797, "(10-11)": 0.874}}, "HSE06": {"rho_lambda_1e-16_ohm_m2": {"along a": 8.96, "along c": 7.85, "mean": 8.55}, "mean_speed_1e5_m_s": 14.8, "ballistic_conductance_1e15_S_m2": {"(0001)": 0.899, "(10-10)": 0.835, "(11-20)": 0.808, "(10-11)": 0.886}}, "r²SCAN with spin–orbit coupling": {"rho_lambda_1e-16_ohm_m2": {"along a": 9.32, "along c": 9.09, "mean": 9.24}, "mean_speed_1e5_m_s": 11.3, "ballistic_conductance_1e15_S_m2": {"(0001)": 0.772, "(10-10)": 0.786, "(11-20)": 0.762, "(10-11)": 0.829}}}, "at_0_K": {"Hall_coefficient_1e-10_m3_C": {"r²SCAN": {"equal_mean_free_paths": {"field along a": -0.075, "field along c": 0.895, "mean": 0.248}, "equal_relaxation_times": {"field along a": -0.156, "field along c": 0.226, "mean": -0.029}}}, "largest_change_of_a_component_with_finer_meshes_and_sheets_in_r²SCAN": {"equal_mean_free_paths": {"1e-10_m3_C": 0.005, "percent_of_the_largest_component": 0.6}, "equal_relaxation_times": {"1e-10_m3_C": 0.001, "percent_of_the_largest_component": 0.3}}}, "copper_calculated_likewise": {"Hall_coefficient_at_295_K_1e-10_m3_C": {"with_the_phonons'_scattering": {"r²SCAN": -0.399, "PBEsol": -0.389, "RPBE": -0.477}, "equal_mean_free_paths": {"r²SCAN": -0.357, "PBEsol": -0.358, "LAK": -0.35, "HSE06": -0.375}, "equal_relaxation_times": {"r²SCAN": -0.452, "PBEsol": -0.453, "LAK": -0.444, "HSE06": -0.472}}, "transverse_magnetoresistance_at_100_T_nm_percent": {"r²SCAN": 0.027, "PBEsol": 0.027, "LAK": 0.027, "HSE06": 0.028}}, "structure_in_r²SCAN": {"conventional_cell": {"lengths_A": [3.5046, 3.5046, 5.8273], "angles_deg": [90.0, 90.0, 120.0]}, "primitive_vectors_A": [[3.5046, 0.0, 0.0], [-1.7523, 3.0351, 0.0], [0.0, 0.0, 5.8273]], "fractional_sites": [["Pb", 0.3333, 0.6667, 0.25], ["Pb", 0.6667, 0.3333, 0.75]]}, "notes_on_the_results": {"doubts": ["For a field along at least one axis, the Hall coefficient's sign depends on the scattering.", "In r²SCAN its bands' parts of the mean Hall coefficient for equal paths nearly cancel, so unequal scattering could change even its sign."]}, "run_times": ["r²SCAN relaxation of the crystal, with a search for lower electronic states, in our DFT code (2 atoms): 35 s on 32 vCPUs (Intel Xeon).", "r²SCAN Fermi sheets at 295 K, with their orbits in a magnetic field, in our DFT code (2 atoms): 719 s on 16 vCPUs (AMD EPYC 9755).", "r²SCAN Fermi sheets at 0 K, with their orbits in a magnetic field, in our DFT code, 2 runs (2 atoms): 51 to 72 s each on 16 vCPUs (Intel Xeon).", "PBEsol Fermi sheets at 295 K, with their orbits in a magnetic field, in our DFT code (2 atoms): 241 s on 16 vCPUs (Intel Xeon).", "LAK Fermi sheets at 295 K, with their orbits in a magnetic field, in our DFT code (2 atoms): 148 s on 16 vCPUs (AMD EPYC).", "HSE06 Fermi sheets at 295 K, with their orbits in a magnetic field, in our DFT code (2 atoms): 219 s on 16 vCPUs (AMD EPYC).", "r²SCAN with spin–orbit coupling Fermi sheets at 295 K, with their orbits in a magnetic field, in our DFT code, in which at least one calculation stopped for want of memory: 41 s on 16 vCPUs (AMD EPYC).", "r²SCAN with spin–orbit coupling Fermi sheets at 295 K, with their orbits in a magnetic field, in our DFT code (2 atoms): 20 s on 16 vCPUs (AMD EPYC).", "r²SCAN phonons and their Hall coefficient, in our DFT code (2 atoms): 398 s on 32 vCPUs (Intel Xeon).", "PBEsol relaxation of the crystal, with a search for lower electronic states, in our DFT code (2 atoms): 27 s on 32 vCPUs (Intel Xeon).", "PBEsol phonons and their Hall coefficient, in our DFT code (2 atoms): 538 s on 32 vCPUs (AMD EPYC 9755).", "RPBE relaxation of the crystal, with a search for lower electronic states, in our DFT code (2 atoms): 30 s on 32 vCPUs (Intel Xeon).", "RPBE phonons and their Hall coefficient, in our DFT code (2 atoms): 425 s on 32 vCPUs (AMD EPYC 9755).", "r²SCAN with spin–orbit coupling Fermi sheets at 295 K, for the sum over their triangles, in our DFT code, 2 runs (2 atoms): 21 to 160 s each on 16 vCPUs (AMD EPYC)."]}